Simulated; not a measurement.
{"formula": "Y4MgGa3", "space_group": "P4/mmm", "property": "plasma frequency and Fermi velocity", "method": {"name": "r²SCAN", "program": "The DFT code and BoltzTraP2 26.3.1", "known_error": "In our tests on 28 metals, its plasma frequencies missed the measured ones by 13% in the median and were mostly too high, most of all in the magnets Fe and FeSn, at 1.7 and 2.6 times the measured."}, "notes": ["BoltzTraP2 interpolated the bands from 275 irreducible k-points. The sums over the Fermi surface are at 300 K, without spin–orbit coupling. The plasma frequency is Drude's, unscreened. All electrons are taken to have one mean free path λ, which isn't calculated. Correlations that make electrons heavier are left out."], "values": {"plasma_frequency_eV": 3.46, "rms_fermi_velocity_1e5_m_per_s": 4.38, "resistivity_times_mean_free_path_1e-16_ohm_m2": 20.3, "lowest_plasma_frequency_eV": 3.44, "highest_plasma_frequency_eV": 3.51, "resistivity_times_mean_free_path_along_best_axis_1e-16_ohm_m2": 19.7, "resistivity_times_mean_free_path_along_worst_axis_1e-16_ohm_m2": 21.5}, "structure": {"cell": {"a": 5.104, "c": 7.232}, "sites": [["Y", "4i", 0, 0.5, 0.2577], ["Mg", "1a", 0, 0, 0], ["Ga", "1b", 0, 0, 0.5], ["Ga", "1c", 0.5, 0.5, 0], ["Ga", "1d", 0.5, 0.5, 0.5]], "relaxed_in": "r²SCAN", "starting_structure": "a calculated one from the Alexandria database"}, "ground_state": {"method": "r²SCAN", "program": "dft", "energy_above_hull_meV_per_atom": 107, "magnetic_order": "none"}, "notes_on_the_results": {"notes": ["The plasma frequency is 3.44 eV in the ab plane and 3.51 along c, with a root mean square of 3.46. On their own k-mesh, these sums have 0.56 states per eV and atom at the Fermi level.", "The resistivity times λ is 19.7 × 10⁻¹⁶ Ω m² in the ab plane and 21.5 along c, with a harmonic mean of 20.3."]}, "run_times": {"this_property": ["r²SCAN single point with band energies, 2 runs (8 atoms, 256 k-points): 12 s (bands at 50 k-points) and 18 s (bands at 120 k-points) on 4 vCPUs (AMD EPYC).", "r²SCAN single point with band energies, 3 runs (8 atoms, 256 k-points): from 9 s (bands at 275 k-points) to 13 s (bands at 320 k-points) on 16 vCPUs (AMD EPYC), summing to 33 s.", "BoltzTraP2, band interpolation and Boltzmann transport, 3 runs (8 atoms): from 3 s (5 bands, 120 irreducible k-points) to 5 s (5 bands, 275 irreducible k-points) on 4 vCPUs (AMD EPYC), summing to 12 s.", "Together these used 12 vCPU-minutes."]}}